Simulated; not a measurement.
{"formula": "NaBaP3O9", "space_group": "P2_12_12_1", "property": "point defect", "of": {"defect": "interstitial Na"}, "method": {"name": "DD-RSH-CAM supercell at one k-point, with the atoms held where r²SCAN left them after a search in PBEsol, and corrected for its size", "program": "VASP 6.6.1, with our DFT code for the band gap and the permittivities, and pydefect 0.10.1 for the correction"}, "notes": ["Charges from +1 to −1 were calculated, in a supercell of 112 atoms whose images lie 11.5 Å apart. There, at one mean-value k-point, away from Γ, VASP relaxed six defect structures with PBEsol, and then, with r²SCAN, the best at each charge that the defect held. A relaxation stops, often at its first step in the second functional, once it is predicted to gain under 4 meV more in the first or 8 meV in the second, and that gain is counted. One that runs out of steps may have up to 50 meV left. The size correction (after Kumagai and Oba) uses a static permittivity of 5.9 to 6.4 by axis.", "Only its likeliest places were calculated, so a lower one may have been missed. Only the nearest neighbours are listed, so longer bonds may be left out.", "In our tests on nine oxides of Zn, Cd or main-group metals, DD-RSH-CAM's gap was always wider than the measured one, by 0.7 eV on average. So this gap may be too wide, and levels may lie nearer one edge or both than is given.", "The remaining notes are on the crystal's structure and ground state.", "The gap in r²SCAN is typically 20 to 30% too narrow, by our tests."], "caution": "Some of these results are doubtful; see the notes after them.", "values": {"host_band_gap_eV": 10.43, "stable_charges": [1, 0], "further_charges_may_be_stable": true, "transition_levels": [{"charges": "+1/0", "above_valence_band_eV": 8.46, "below_conduction_band_eV": 1.97}]}, "structure": {"cell": {"a": 5.773, "b": 11.09, "c": 12.32}, "sites": [["Na", "4a", 0.102, 0.0245, 0.3647], ["Ba", "4a", 0.0965, 0.3925, 0.4176], ["P", "4a", 0.09, 0.2996, 0.6854], ["P", "4a", 0.1022, 0.6512, 0.6438], ["P", "4a", 0.115, 0.9121, 0.6292], ["O", "4a", 0.0106, 0.0611, 0.9275], ["O", "4a", 0.0218, 0.999, 0.5481], ["O", "4a", 0.0846, 0.1805, 0.7593], ["O", "4a", 0.0816, 0.4028, 0.7766], ["O", "4a", 0.1062, 0.7785, 0.58], ["O", "4a", 0.1224, 0.8038, 0.8846], ["O", "4a", 0.1576, 0.062, 0.1807], ["O", "4a", 0.169, 0.3741, 0.1943], ["O", "4a", 0.1845, 0.6931, 0.1271]], "relaxed_in": "r²SCAN", "starting_structure": "a measured one from the Crystallography Open Database"}, "ground_state": {"method": "r²SCAN", "program": "our DFT code", "energy_above_hull_meV_per_atom": 0, "magnetic_order": "none"}, "notes_on_the_results": {"notes": ["VASP then ran DD-RSH-CAM on two of the defect's structures and on the perfect cell, with the atoms held. Those are the states that were stable in r²SCAN or might become so, and the hybrid hasn't tested any other charge. The valence-band top is the perfect cell's highest level, moved by r²SCAN's step from its k-point to the true top, and the gap of 10.4 eV is DD-RSH-CAM's by our DFT code. DD-RSH-CAM's share of exact exchange falls from 100% at short range to 41% at long range, which is the inverse of the crystal's electronic permittivity, and is half way between at 0.3 Å.", "As the Fermi level rises through the gap, the defect's charge goes from +1 to 0. (+1/0) lies 8.46 eV above the valence-band top and 1.97 eV below the conduction-band bottom. No negative state was found to be stable in the gap (but no starting structure put a second electron into the first one's distortion).", "Counting from the valence-band top, the study from r²SCAN's energies, in HSE06's gap of 7.5 eV, has (+1/0) at 4.93 eV. That puts (+1/0) 2.53 eV below HSE06's conduction-band bottom. That study's energy at a charge of 0 isn't plain r²SCAN's, whose self-interaction tends to spread a carrier. The trapped electron's energy is taken from its orbital, as calculated in the same structure without that carrier. Not all of that study's levels are settled.", "At a charge of +1, it has 7 O at 2.30 to 2.80 Å. At a charge of 0, with one unpaired electron and 79% of the atoms' spin on one P and two O, it has 5 O at 2.29 to 2.60 Å, and one O atom has moved 0.7 Å off its site.", "At a charge of 0, DD-RSH-CAM leaves a force of 1.3 eV/Å, net of any in the perfect cell, on an atom, so that state might gain up to some tenths of an eV by relaxing. With self-interaction taken out, the study in r²SCAN traps an electron 2.53 eV from the conduction-band bottom, at a charge of 0. Methods can differ by half an eV or more on such a carrier, even on one structure."], "on_the_method": {"known_error": "This sort of defect wasn't checked systematically, but donors' levels deeper than 0.1 eV were 0.4 eV from measured ones on average, and anion vacancies' 0.2 eV."}}, "run_times": {"this_property": ["Our DFT code, r²SCAN DFPT permittivity and Born charges with their ground state (56 atoms, 12 k-points, further k-points of its own for the field's response): 87 s on 16 vCPUs (Intel Xeon).", "Our DFT code, RPA@r²SCAN dielectric matrix at one q-point with its ground state (56 atoms, 2 k-points, 3,290 empty bands, 100 eV screening cutoff): 4.0 min on 16 vCPUs (AMD EPYC).", "Our DFT code, DD-RSH-CAM single point (56 atoms, 8 k-points): 3.7 min on 32 vCPUs (Intel Xeon).", "Our DFT code, DD-RSH-CAM's screened stand-in single point with band energies (56 atoms, 8 k-points, bands at 2 k-points): 7.8 min on 32 vCPUs (Intel Xeon).", "Our DFT code, r²SCAN single point (56 atoms, 12 k-points): 51 s on 4 vCPUs (AMD EPYC).", "Our DFT code, HSE06 single point with band energies (56 atoms, 8 k-points, bands at 2 k-points): 4.3 min on 32 vCPUs (AMD EPYC).", "Our DFT code, r²SCAN single point with band energies (56 atoms, 45 k-points, bands at 4 k-points): 24 s on 16 vCPUs (AMD EPYC).", "Our DFT code, r²SCAN DFPT Γ-point phonons, permittivity and Born charges with their ground state (56 atoms, 12 k-points, further k-points of its own for the field's response): 4.7 min on 16 vCPUs (AMD EPYC).", "pydefect, finite-size charge corrections, 14 runs: 2 to 4 s each on 4 vCPUs, summing to 42 s.", "Its runs, timed or not, include those on the perfect crystal, and the semilocal search for the defect's structures."]}}